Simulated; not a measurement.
{"formula": "Sr3NbO6", "space_group": "P2_1/c", "property": "relaxed structure and formation energy", "method": {"name": "r²SCAN", "program": "dft", "known_error": "On oxides and halides in our tests, it missed measured formation enthalpies by 0.07 eV per atom and volumes by 1% on average. Its competing phases and elements may have used any of our builds. Put on one zero, their energies agreed within 0.13 meV per atom in nine of ten, but about one magnetic run in fifty ended in another state."}, "notes": ["A learned potential took the relaxation's first steps, and DFT finished it. No distortion of lower symmetry was looked for, except any that an order of spins or orbitals brings, so the crystal may be unstable against one.", "The hull is built from a list of measured and predicted phases of these elements, in the same method. Most of those were relaxed by a learned potential and then loosely by DFT, which in a few left the potential's cell as it was.", "In our tests the cohesive energies of 22 transition metals missed by 0.4 eV per atom on average, and a compound carries its elements' errors in proportion.", "The states at the Fermi level are averaged over about 0.1 eV.", "A label such as Sr1 counts that element's sites, in the structure's order.", "The formation energy is relative to fcc Sr (ferromagnetic in r²SCAN, unlike the real metal; the moments lower that metal by about 8 meV per Sr atom), bcc Nb and O₂ molecules.", "r²SCAN can give a metal moments that are too large, or that the real one lacks, and can choose the wrong order."], "caution": "Some of these results are doubtful; see the notes after them.", "values": {"formation_energy_eV_per_atom": -2.909, "energy_above_hull_meV_per_atom": 93, "cohesive_energy_eV_per_atom": 5.8, "band_gap_eV": 0.0, "states_at_fermi_level_per_eV_per_atom": 0.31, "unenhanced_sommerfeld_coefficient_mJ_per_K2_per_mol_of_atoms": 0.73, "density_g_per_cm3": 4.92, "volume_Å3_per_atom": 15.24, "magnetic_order": "ferromagnetic", "kind_of_order_is_decided_in_this_method": false, "net_moment_μB_per_formula_unit": 1.0, "dimensions_of_bonding": 3, "is_polar": false, "nearest_neighbours_Å": {"Nb–O": 1.98, "Sr–O": 2.43}, "neighbours": {"Sr1": "6 O (2 at 2.43, 2 at 2.47 and 2 at 2.49 Å) [SrO₆ octahedron, angles 84 to 96°]", "Sr2": "8 O at 2.48 to 3.20 Å [1 more O at 3.57 Å]", "Nb": "6 O (2 at 1.98, 2 at 1.99 and 2 at 2.01 Å) [NbO₆ octahedron]", "O1": "1 Nb at 1.98 Å and 4 Sr (2 at 2.43 to 2.49 and 2 at 2.84 to 2.92 Å)", "O2": "1 Nb at 2.01 Å and 4 Sr (3 at 2.49 to 2.67 and 1 at 3.20 Å)", "O3": "1 Nb at 1.99 Å and 3 Sr (1 at 2.47, 1 at 2.48 and 1 at 2.56 Å)"}, "shortest_distances_of_other_pairs_Å": {"Sr–Sr": 3.42, "Sr–Nb": 3.5}, "lowest_mixture_of_other_formulas": [{"formula": "Sr6Nb2O11", "space_group": "P1", "share_of_atoms": 0.475, "formation_energy_eV_per_atom": -3.145, "structure_is_from": "Alexandria"}, {"formula": "Sr4Nb2O9", "space_group": "P6_3/m", "share_of_atoms": 0.375, "formation_energy_eV_per_atom": -3.182, "structure_is_from": "the Materials Project"}, {"formula": "SrO2", "space_group": "C2/c", "share_of_atoms": 0.15, "formation_energy_eV_per_atom": -2.097, "structure_is_from": "OQMD"}], "energy_above_that_mixture_meV_per_atom": 93}, "structure": {"cell": {"a": 5.885, "b": 6.162, "c": 10.211, "beta": 124.61}, "sites": [["Sr", "2a", 0, 0, 0], ["Sr", "4e", 0.2222, 0.0544, 0.7414], ["Nb", "2d", 0.5, 0, 0.5], ["O", "4e", 0.1797, 0.1767, 0.4521], ["O", "4e", 0.258, 0.7353, 0.4289], ["O", "4e", 0.3923, 0.054, 0.2791]], "relaxed_in": "r²SCAN", "before_relaxation": {"source": "a calculated one from the Alexandria database", "space_group": "P2_1/c", "cell": {"a": 5.949, "b": 6.215, "c": 10.347, "beta": 124.67}, "sites": [["Sr", "2a", 0, 0, 0], ["Sr", "4e", 0.2243, 0.0532, 0.7419], ["Nb", "2d", 0.5, 0, 0.5], ["O", "4e", 0.1772, 0.178, 0.4515], ["O", "4e", 0.2558, 0.7342, 0.4272], ["O", "4e", 0.3928, 0.0557, 0.2787]]}}, "notes_on_the_results": {"notes": ["Through its 6 O, Sr1 shares faces with 2 Sr, edges with 4 Sr, and corners with 2 Sr (Sr–O–Sr 108°) and 6 Nb. Through its 8 O, Sr2 shares faces with 1 Sr and 1 Nb, edges with 6 Sr and 2 Nb, and corners with 7 Sr and 1 Nb. Through its 6 O, Nb shares faces with 2 Sr, edges with 4 Sr, and corners with 8 Sr.", "The SrO₂ in the mixture lies 9 meV per atom below a measured form, which is in space group I4/mmm (COD 1010114).", "Another structure of this formula, one from the Materials Project in space group Fm-3m, lies 165 meV per atom above the crystal.", "The magnetic order is undecided, since the lowest states are too close to rank with confidence.", "The crystal's carriers and moments are those of holes in its anions' p bands. A functional without exact exchange spreads such holes too far, and so can a hybrid on the same symmetric structure. A real crystal would probably trap them, on single anions or in bonds between two, and not be a magnetic metal."]}, "run_times": {"relaxation_and_ground_state": ["The learned potential PET-MAD, first guess at the structure, which DFT may not use (20 atoms): 11 s on 4 vCPUs (Intel Xeon).", "r²SCAN single point, 2 runs (20 atoms): 13 s (72 k-points, light settings) and 18 s (36 k-points, spin-polarised) on 4 vCPUs (AMD EPYC).", "r²SCAN single point, 53 runs (spin-polarised): from 7 s (20 atoms, 64 k-points, light settings) to 31 s (20 atoms, 294 k-points) on 16 vCPUs (AMD EPYC), summing to 15 min.", "r²SCAN relaxation (20 atoms, 140 k-points, spin-polarised, 5 steps): 21 s on 16 vCPUs (AMD EPYC).", "r²SCAN single point, 2 runs (40 atoms, 32 k-points, spin-polarised, light settings): 16 to 39 s each on 16 vCPUs (AMD EPYC).", "r²SCAN single point with band energies, 2 runs (20 atoms, 294 k-points, spin-polarised): 29 s (bands at 35 k-points) and 49 s (bands at 218 k-points) on 16 vCPUs (AMD EPYC).", "Together these used 4.8 vCPU-hours."]}}